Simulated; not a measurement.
{"formula": "Ba3Te2S", "space_group": "P-3m1", "property": "phonon spectrum", "method": {"name": "harmonic phonons by finite displacements in r²SCAN+rVV10", "program": "The DFT code for the forces and phonopy 4.13 for the interpolation, with our own scripts for the force constants and sums", "known_error": "In our tests of r²SCAN on insulators without moments, the highest optical frequency at Γ, without any longitudinal shift, was typically 1.3% from the measured one (91 crystals) and the entropy at 298 K 1.2% (62), with nine in ten within about 6 and 4%, but one soft polar mode was 30% too low."}, "notes": ["The force constants are from frozen waves at 4 distinct wavevectors, on a superlattice that is at least 9 Å across.", "The LO–TO splitting is from Born charges and ε∞ found by perturbation theory with r²SCAN.", "The optical frequencies at Γ are without the shift of the longitudinal modes.", "On a superlattice under 10 Å across the displacements may be off by 5% or more, since it has few of the long waves on which they rest.", "The sums over the modes are given whether or not the crystal survives to each temperature, and leave out anharmonicity and thermal expansion.", "An instability between the calculated wavevectors could be missed, as could a weak one to a uniform strain.", "The Debye temperature is that of a Debye spectrum with the same mean frequency, and can lie far from the usual one, which rests on the sound waves.", "The dispersion's lines are in the reciprocal axes of the conventional cell, and run from Γ up to the wave that doubles the primitive cell. A point with * is interpolated, which is least sure for the lowest branches, and can make a real mode imaginary. At ζ = 0 the longitudinal modes have their shift for that direction. On a superlattice under 10 Å across, a low mode with * can be off by half or more, as one was in our test of HfVGe.", "The values leave out spin–orbit coupling.", "The remaining notes are on the crystal's structure and ground state.", "The gap in r²SCAN+rVV10 is typically 20 to 30% too narrow, by our tests.", "With spin–orbit coupling a gap in r²SCAN+rVV10 is usually too narrow, so it needn't be nearer the real one than the gap without."], "structure": {"cell": {"a": 4.8, "c": 11.829}, "sites": [["Ba", "1a", 0, 0, 0], ["Ba", "2d", "1/3", "2/3", 0.3535], ["Te", "2d", "1/3", "2/3", 0.8234], ["S", "1b", 0, 0, 0.5]], "relaxed_in": "r²SCAN+rVV10", "starting_structure": "a calculated one from the Open Quantum Materials Database"}, "values": {"has_imaginary_modes": false, "highest_frequency_cm-1": 216, "optical_frequencies_at_gamma_cm-1": [57, 57, 64, 64, 82, 92, 92, 93, 99, 99, 113, 137, 145, 145, 190], "highest_longitudinal_frequency_at_gamma_cm-1": 216, "frequencies_at_zone_boundary_cm-1": {"A": [31, 31, 35, 35, 42, 50, 73, 73, 90, 90, 100, 100, 121, 121, 145, 145, 148, 216], "M": [46, 46, 60, 68, 70, 75, 84, 86, 93, 101, 103, 103, 111, 115, 121, 146, 150, 186], "L": [46, 56, 61, 66, 70, 73, 76, 83, 94, 103, 103, 107, 109, 115, 122, 146, 150, 186]}, "dispersion_cm-1": {"(ζ, 0, 0)": {"ζ = 0": [0, 0, 0, 57, 57, 64, 64, 82, 92, 92, 93, 99, 113, 114, 137, 145, 190, 192], "ζ = 1/8*": [23, 23, 35, 55, 56, 63, 66, 86, 91, 94, 95, 100, 112, 117, 130, 145, 182, 192], "ζ = 1/4*": [40, 44, 54, 56, 59, 67, 70, 90, 90, 100, 102, 103, 110, 116, 121, 145, 166, 192], "ζ = 3/8*": [46, 49, 57, 61, 66, 73, 81, 90, 92, 100, 103, 105, 109, 114, 120, 146, 153, 189], "ζ = 1/2": [46, 46, 60, 68, 70, 75, 84, 86, 93, 101, 103, 103, 111, 115, 121, 146, 150, 186]}, "(ζ, ζ, 0)": {"ζ = 0": [0, 0, 0, 57, 57, 64, 64, 82, 92, 92, 93, 99, 113, 114, 137, 145, 190, 192], "ζ = 1/6*": [43, 53, 54, 56, 63, 71, 74, 86, 89, 101, 106, 107, 110, 111, 118, 147, 162, 189], "ζ = 1/4*": [55, 56, 56, 71, 71, 73, 77, 86, 98, 99, 103, 108, 110, 111, 113, 149, 156, 179], "ζ = 1/3*": [58, 59, 59, 66, 66, 75, 87, 95, 95, 100, 100, 105, 107, 112, 112, 150, 166, 166], "ζ = 1/2": [46, 46, 60, 68, 70, 75, 84, 86, 93, 101, 103, 103, 111, 115, 121, 146, 150, 186]}, "(0, 0, ζ)": {"ζ = 0": [0, 0, 0, 57, 57, 64, 64, 82, 92, 92, 96, 99, 99, 137, 145, 145, 145, 216], "ζ = 1/8*": [9, 9, 12, 54, 54, 66, 66, 77, 92, 92, 99, 99, 101, 135, 145, 145, 146, 216], "ζ = 1/4*": [17, 17, 23, 48, 48, 68, 70, 70, 91, 91, 99, 99, 108, 132, 145, 145, 147, 216], "ζ = 3/8*": [25, 25, 34, 41, 41, 58, 72, 72, 90, 90, 100, 100, 115, 127, 145, 145, 147, 216], "ζ = 1/2": [31, 31, 35, 35, 42, 50, 73, 73, 90, 90, 100, 100, 121, 121, 145, 145, 148, 216]}}, "density_of_states": {"bin_width_cm-1": 20, "percent_of_modes": [0, 2, 15, 20, 17, 26, 2, 9, 3, 5, 0]}, "mean_frequency_cm-1": 97, "mean_frequency_by_element_cm-1": {"Ba": 84, "Te": 86, "S": 158}, "debye_temperature_of_the_mean_frequency_K": 186, "widest_gap_cm-1": 0, "zero_point_energy_meV_per_atom": 18.0, "vibrational_free_energy_meV_per_atom": {"50 K": 17, "100 K": 9, "200 K": -22, "298 K": -64, "600 K": -239, "1000 K": -530}, "vibrational_entropy_J_per_K_mol_atoms": {"50 K": 8.5, "100 K": 20.8, "200 K": 36.6, "298 K": 46.2, "600 K": 63.5, "1000 K": 76.2}, "isochoric_heat_capacity_J_per_K_mol_atoms": {"50 K": 14.0, "100 K": 21.0, "200 K": 23.8, "298 K": 24.4, "600 K": 24.8, "1000 K": 24.9}, "isochoric_specific_heat_at_298_K_J_per_g_K": 0.21, "mean_on_site_force_constant_N_per_m": {"Ba": 63, "Te": 61, "S": 49}, "rms_displacement_along_one_axis_at_298_K_Å": {"Ba": 0.107, "Te": 0.108, "S": 0.112}, "rms_displacement_along_one_axis_at_0_K_Å": {"Ba": 0.041, "Te": 0.042, "S": 0.059}, "rms_displacement_by_axis_at_298_K_Å": {"Ba": {"c": 0.108, "perpendicular to c": 0.106}, "Te": {"c": 0.107, "perpendicular to c": 0.109}, "S": {"c": 0.114, "perpendicular to c": 0.111}}}, "ground_state": {"method": "r²SCAN+rVV10", "program": "dft", "energy_above_hull_meV_per_atom": 28, "magnetic_order": "none"}, "notes_on_the_results": {"notes": ["The zone's boundary is listed only where a wave doubles the cell. The softest mode there has 55% of its kinetic energy on Ba and 45% on Te, and moves the atoms mostly perpendicular to c. Ba moves furthest.", "The spectrum has no gap wider than 6 cm⁻¹."]}, "run_times": {"this_property": ["r²SCAN+rVV10 single point (6 atoms, 192 k-points): 14 s on 4 vCPUs (AMD EPYC).", "r²SCAN+rVV10 single point, 25 runs: from 10 s (6 atoms, 192 k-points) to 26 s (12 atoms, 96 k-points) on 16 vCPUs, summing to 6.8 min.", "r²SCAN DFPT permittivity and Born charges with their ground state (6 atoms, 72 k-points, further k-points of its own for the field's response): 48 s on 4 vCPUs (AMD EPYC).", "phonopy, phonon spectrum and thermal properties from given force constants (6 atoms): 1 s on 4 vCPUs (Intel Xeon).", "phonopy, phonon density of states from given force constants (6 atoms): 2 s on 4 vCPUs (Intel Xeon).", "phonopy, phonon dispersion from given force constants (6 atoms): 1 s on 4 vCPUs (Intel Xeon).", "Together these used 1.9 vCPU-hours."]}}